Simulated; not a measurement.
{"formula": "La2Au4Zn5", "space_group": "Fmmm", "property": "optical response and colour of a metal", "method": {"name": "r²SCAN", "program": "dft", "known_error": "In our tests on 21 metals, its reflectance near 633 nm missed the measured one by 4 percentage points in the median, but by 19 to 28 in copper, TiN and AuAl₂, and in an earlier test by 38 in VN."}, "notes": ["The spectrum is that of independent particles, without local fields or spin–orbit coupling. The free electrons' damping isn't calculated, but taken as 0.1 eV. The transitions between bands are smeared by 0.1 eV, and their lifetimes, which would smooth peaks and dips, are left out.", "A reflectance is a flat surface's at normal incidence, and the colour is that of its mirror reflection in daylight. They and ε are means over polarisations. The film is free-standing and has that mean ε, and the sunlight is AM1.5G. The sphere is far smaller than the wavelength, and a value for a range is a mean over photon energy.", "r²SCAN puts the filled d bands of Au too high, so any transitions from them begin too low, in a true metal by some tenths of an eV. r²SCAN misplaces the f levels of La, so the transitions from or to them are unreliable.", "The lowest plasmon is taken as the first energy at which ε₁ rises through zero with an ε₂ under 2, or under 5 if that zero is sharp. The strongest peak of energy loss can lie far higher. Over 8 eV ε₁ often grazes zero, so the plasmon can be many eV wide, and another zero could have counted. Its energy hasn't been tested against measurement."], "structure": {"cell": {"a": 5.537, "b": 9.553, "c": 16.741}, "sites": [["La", "8i", 0, 0, 0.3634], ["Au", "16m", 0, 0.1569, 0.1301], ["Zn", "4a", 0, 0, 0], ["Zn", "8e", 0.25, 0.25, 0], ["Zn", "8f", 0.25, 0.25, 0.25]], "relaxed_in": "r²SCAN", "starting_structure": "a calculated one from the Alexandria database"}, "values": {"unscreened_plasma_energy_of_free_electrons_eV": 3.47, "least_unscreened_plasma_energy_over_polarisations_eV": 2.84, "polarisation_of_plasmon_and_onset": "along b", "lowest_plasmon_eV": 11.29, "interband_onset_eV": null, "reflectance_percent": {"450 nm": 51, "550 nm": 55, "633 nm": 56, "650 nm": 56}, "permittivity_at_633_nm": {"ε1": -4.3, "ε2": 18}, "interband_ε2": {"0.5 eV": 94, "0.75 eV": 60, "1 eV": 41, "1.25 eV": 33, "1.5 eV": 20, "2 eV": 17, "3 eV": 10, "5 eV": 6.4}, "plasmonic_quality_−ε1/ε2_at_633_nm": 0.25, "colour_CIELAB": {"L*": 79, "a*": -1, "b*": 4, "C*": 4}, "sunlight_absorbed_by_an_opaque_piece_percent": 38, "daylight_through_a_10_nm_film_percent": 28, "width_of_hyperbolic_range_eV": 0.0, "absorption_of_a_small_sphere_in_water_um2_per_um3": {"400 to 700 nm": 20, "700 to 1350 nm": 5.4}, "mean_interband_ε2_from_800_to_2500_nm": 45}, "ground_state": {"method": "r²SCAN", "program": "dft", "energy_above_hull_meV_per_atom": 11, "magnetic_order": "none"}, "notes_on_the_results": {"notes": ["The free electrons' plasma energy is 3.47 eV (3.5 along a, 4.0 along b and 2.8 along c). The plasmon is given for light polarised along b, where the crystal conducts best. With the transitions between bands, the lowest plasmon lies at 11.29 eV, where that polarisation's ε₁ rises through zero and ε₂, with the free electrons' part, is 1.3.", "For light polarised along b, the ε₂ of the transitions between bands is already over 1 at 0.3 eV, the lowest energy that is looked at, so no onset is given. A clear window, in which it stays under 1 just above the plasmon, is looked for only where the plasmon lies under 5 eV.", "At 633 nm, by axis, ε is −0.61 + 17i along a, −3.2 + 13i along b and −9.2 + 22i along c. Depending on the polarisation, it reflects 52% along a, 52% along b and 64% along c, a contrast of 12 points.", "The absorption of a small sphere of it in water has no strong, clear peak between 0.5 and 5 eV, but rises to 82 μm² per μm³ by 5 eV. The sphere's plasmon needs ε₁ near −3.5 and a small ε₂.", "From 3.37 eV to 3.78 eV, ε₁ is negative for one polarisation and positive for another. But to count as hyperbolic it has to be larger in size than ε₂ in both, and no such range is 0.05 eV wide. Within that stretch it comes nearest at 3.62 eV, where ε is −1.5 + 9.4i along a, −0.98 + 8.2i along b and 0.93 + 11i along c."]}, "run_times": {"this_property": ["r²SCAN single point with independent-particle optics (11 atoms, 288 k-points, 144-point k-mesh for the optics, 169 bands, k·p interpolation between the k-points): 2.7 min on 4 vCPUs (AMD EPYC)."]}}